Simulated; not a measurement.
{"formula": "ZnAl2Se3S", "space_group": "P1", "property": "electric field gradients and quadrupole couplings", "method": {"name": "r²SCAN", "program": "dft", "known_error": "In our tests on 74 crystals, 83 quadrupole couplings of various elements lay typically 10% from the measured ones, and within 25% four times in five, though small ones can be far off."}, "notes": ["The gradients are for atoms at rest. Vzz is the tensor's principal value of largest size. A coupling is the size of eQVzz/h, for the isotope's tabulated quadrupole moment Q (Stone, IAEA, INDC(NDS)-0833, 2021). A site's number counts its element's sites in the structure's order.", "The remaining notes are on the crystal's structure and ground state.", "The gap in r²SCAN is typically 20 to 30% too narrow, by our tests."], "structure": {"cell": {"a": 5.504, "b": 5.517, "c": 6.625, "alpha": 114.62, "beta": 113.78, "gamma": 90.62}, "sites": [["Zn", "1a", 0, 0, 0], ["Al", "1a", 0.5109, 0.5101, 0.9999], ["Al", "1a", 0.7537, 0.2659, 0.5098], ["Se", "1a", 0.1349, 0.1237, 0.7368], ["Se", "1a", 0.3843, 0.8765, 0.2668], ["Se", "1a", 0.8911, 0.4033, 0.2669], ["S", "1a", 0.63, 0.6201, 0.7523]], "relaxed_in": "r²SCAN", "starting_structure": "a calculated one from the Open Quantum Materials Database"}, "values": {"sites": {"Zn": {"Vzz_1e21_V_per_m2": 0.9, "asymmetry": 0.62, "isotope": "67Zn", "quadrupole_coupling_size_MHz": 2.65, "highest_NQR_line_MHz": 0.747}, "Al1": {"Vzz_1e21_V_per_m2": -0.28, "asymmetry": 0.28, "Vzz_axis": "at 19° to its shortest bond (to S)", "isotope": "27Al", "quadrupole_coupling_size_MHz": 0.997, "highest_NQR_line_MHz": 0.295}, "Al2": {"Vzz_1e21_V_per_m2": -0.32, "asymmetry": 0.16, "Vzz_axis": "at 21° to its shortest bond (to S)", "isotope": "27Al", "quadrupole_coupling_size_MHz": 1.15, "highest_NQR_line_MHz": 0.343}, "Se1": {"Vzz_1e21_V_per_m2": -16.0, "asymmetry": 0.24}, "Se2": {"Vzz_1e21_V_per_m2": -15.6, "asymmetry": 0.28}, "Se3": {"Vzz_1e21_V_per_m2": -15.5, "asymmetry": 0.23}, "S": {"Vzz_1e21_V_per_m2": -8.15, "asymmetry": 0.19, "isotope": "33S", "quadrupole_coupling_size_MHz": 13.7, "highest_NQR_line_MHz": 6.87}}}, "ground_state": {"method": "r²SCAN", "program": "dft", "energy_above_hull_meV_per_atom": 6, "magnetic_order": "none"}, "notes_on_the_results": {"notes": ["By Löwdin's projections, Al1's p orbital along the axis of Vzz holds 0.54 electrons, and the two across it 0.55 each on average; Al2's p orbital along the axis of Vzz holds 0.55 electrons, and the two across it 0.55 each on average. These counts move charge from anions to cations, so they compare only between sites with like neighbours, and to about 0.03 electron. In our tests an imbalance of under 0.2 electron followed the gradient poorly."]}, "run_times": {"this_property": ["r²SCAN single point with electric field gradients (7 atoms, 294 k-points): 10 s on 16 vCPUs (AMD EPYC).", "r²SCAN single point (7 atoms, 294 k-points): 10 s on 16 vCPUs (AMD EPYC).", "Together these used 5.3 vCPU-minutes."]}}